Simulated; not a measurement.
{"formula": "Na2MgS2", "space_group": "Ibam", "property": "orbital make-up of the electronic states", "method": {"name": "r²SCAN, with Löwdin's projections of the states", "program": "our DFT code", "known_error": "In our tests on 61 crystals, our DFT code and VASP agreed within 0.05 eV on a centre and 1 point on a share nine times in ten, but another choice of orbitals often changes a share by 10 to 60% of itself, and typically moves a centre by 0.1 eV, or by 0.3 for an early metal's d and 0.7 for a metal's p."}, "notes": ["Our DFT code projects the states on free atoms' orbitals, made orthogonal by Löwdin's method, and our own script averages over energy, so counts and shares are approximate.", "A shell's centre is the mean energy of the middle 80% of its filled states, over all its element's atoms, and its marks are the means around their 10% and 90% points. Its count includes its share of the bonds, so a formally empty shell has one too.", "Energies are from the valence-band top, and states are counted down to −17 eV. A shell may have gaps between its marks, so its centre is a mean and needn't be a level. Weight in a distant band can pull a mark far out, and the centre too.", "The shares of the highest filled and the lowest empty state are means over any states that are degenerate with them. Those within 0.3 eV can differ, since a flatter band nearby can outweigh that state.", "The remaining notes are on the crystal's structure and ground state.", "The gap in r²SCAN is typically 20 to 30% too narrow, by our tests."], "caution": "Some of these results are doubtful; see the notes after them.", "values": {"filled_shells": {"S 3p": {"electrons_per_atom": 5.4, "centre_eV": -1.06, "lower_mark_eV": -2.5, "upper_mark_eV": -0.2}}, "shares_within_0.3_eV_of_the_valence_band_top_percent": {"S 3p": 98, "the rest": 2}, "shares_within_0.3_eV_of_the_conduction_band_bottom_percent": {"S 3p": 4, "the rest": 96}, "shares_of_the_highest_filled_state_percent": {"S 3p": 99, "the rest": 1}, "shares_of_the_lowest_empty_state_percent": {"the rest": 100}}, "structure": {"cell": {"a": 6.729, "b": 10.85, "c": 6.135}, "sites": [["Na", "8j", 0.131, 0.3558, 0], ["Mg", "4a", 0, 0, 0.25], ["S", "8j", 0.2208, 0.1089, 0]], "relaxed_in": "r²SCAN", "starting_structure": "a calculated one, made by putting other elements into a structure from the Materials Project or the Crystallography Open Database and relaxing it with the learned potential PET-OMat"}, "ground_state": {"method": "r²SCAN", "program": "our DFT code", "energy_above_hull_meV_per_atom": 27, "magnetic_order": "none"}, "notes_on_the_results": {"notes": ["The rest of the states lies in shells that aren't named, such as most elements' outer s, or in no orbital, as between the atoms. At the conduction-band bottom it is so large that the named shells are a poor description. Most metals' empty p shells aren't projected on, so their neighbours' counts and shares take in part of that weight."]}, "run_times": {"this_property": ["Our DFT code, r²SCAN single point with density of states (10 atoms, 5×5×5 k-mesh, 11×11×11 k-mesh for the density of states): 11 s on 16 vCPUs (Intel Xeon)."]}}